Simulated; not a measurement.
{"formula": "MoO3", "space_group": "P2_1/m", "property": "thermal expansion", "method": {"name": "the quasi-harmonic approximation to first order (Grüneisen's relation), by finite displacements in r²SCAN+rVV10", "program": "The DFT code for the forces and stresses, with our own scripts for the phonons and their sums", "known_error": "In our test of r²SCAN+rVV10 on four simple layered crystals, none of them a halide, a metal or a magnet, the mean coefficient was up to 15% from the measured one, and an axis's up to a third."}, "notes": ["The phonons are frozen waves at the 18 distinct wavevectors of a superlattice 14.2 Å across, in supercells of up to 32 atoms, with the crystal pulled and pushed by up to 0.8%. The modes that bend and part the layers lie in a small part of the zone, so our own scripts interpolate the force constants to a dense mesh, leaving out the long-range field of any polar mode.", "The modes and the stiffness are kept as at 0 K, so above 300 K a real crystal's coefficient usually rises further than these do.", "The listed modes are at the volume of 0 K, and their Grüneisen parameters are for pressure from all sides. A single mode's is less sure than a group's, above all at a low frequency.", "Left out are defects, melting and other changes of phase, and any anharmonicity beyond the modes' shift with strain.", "A mean coefficient is over the directions, and at one temperature unless a range is named. The bulk moduli are Reuss's bound. Those at 0 and 300 K are the static lattice's at those temperatures' volumes, so they have only the softening that comes from swelling. The modes are grouped by frequency, and their Grüneisen parameters are weighted by heat capacity. Those, the thermal pressures and any compliances are at the volume of 0 K with zero-point motion, and the mean coefficient is the thermal pressure over three times the modulus there.", "Wavevectors q are in the reciprocal axes of the conventional cell.", "The remaining notes are on the crystal's structure and ground state.", "The gap in r²SCAN+rVV10 is typically 20 to 30% too narrow, by our tests."], "caution": "Some of these results are doubtful; see the notes after them.", "values": {"mean_linear_expansion_at_300_K_1e-6_per_K": 16.1, "expansion_by_axis_at_300_K_1e-6_per_K": {"a": 3.0, "b": -1.2, "c": 44}, "principal_expansions_at_300_K_1e-6_per_K": [-1.2, 3.0, 46], "mean_linear_expansion_by_temperature_1e-6_per_K": {"100 K": 10.9, "200 K": 14.8, "300 K": 16.1, "400 K": 16.6, "500 K": null, "700 K": null, "1000 K": null, "1300 K": null}, "mean_linear_expansion_from_300_to_1000_K_1e-6_per_K": null, "fully_quasi_harmonic_expansion_at_300_K_1e-6_per_K": null, "mean_gruneisen_parameter_at_300_K": 0.75, "mean_frequency_by_third_of_the_modes_cm-1": {"lowest": 150, "middle": 328, "highest": 759}, "gruneisen_parameter_by_third_of_the_modes": {"lowest": 1.4, "middle": 0.3, "highest": 0.1}, "part_of_mean_expansion_by_third_of_the_modes_1e-6_per_K": {"lowest": 13.4, "middle": 2.3, "highest": 0.4}, "thermal_pressure_at_300_K_MPa_per_K": 1.8, "zero_point_swelling_percent_of_volume": 0.67, "volume_at_300_K_Å3_per_atom": 12.56, "density_at_300_K_g_per_cm3": 4.76, "static_bulk_modulus_GPa": 41, "bulk_modulus_at_0_K_GPa": null, "bulk_modulus_at_300_K_GPa": null, "heat_capacity_at_constant_pressure_at_300_K_J_per_K_mol_atoms": 18.2, "specific_heat_at_300_K_J_per_g_K": 0.506, "calculated_wavevectors": [{"at": "Γ", "modes_as_cm-1_and_gruneisen_parameter": [[99, 1.6], [124, 0.9], [153, 2.0], [192, 0.92], [234, 0.18], [249, 0.89], [250, -0.6], [256, 0.91], [292, 0.94], [332, -0.12], [338, 0.09], [357, -0.05], [373, 0.44], [424, -0.1], [464, 0.08], [529, 0.2], [638, 0.26], [778, 0.07], [783, 0.02], [1003, 0.02], [1048, -0.02]]}, {"at": "q = (0, 0, 1/2)", "modes_as_cm-1_and_gruneisen_parameter": [[48, 8.9], [53, 3.5], [58, 3.1], [78, 0.7], [106, 0.5], [140, 1.3], [204, 0.56], [221, 0.18], [225, 0.56], [269, 0.86], [270, -0.24], [287, 1.15], [334, -0.09], [354, 0.03], [355, 0.15], [365, 0.32], [465, 0.15], [484, 0.24], [529, 0.21], [638, 0.26], [785, 0.05], [785, 0.05], [1051, -0.01], [1058, 0.06]]}, {"at": "q = (1/4, 0, 0)", "modes_as_cm-1_and_gruneisen_parameter": [[62, 1.8], [65, 0.9], [124, 0.8], [132, 1.9], [139, 1.2], [166, 1.4], [217, 0.65], [220, 0.96], [235, 0.78], [260, 1.24], [277, -0.12], [303, 0.41], [316, 0.15], [341, 0.01], [380, -0.09], [391, 0.27], [461, 0.12], [469, 0.1], [516, 0.21], [630, 0.27], [895, 0.0], [962, 0.11], [1020, 0.04], [1047, 0.01]]}, {"at": "q = (1/4, 0, −1/2)", "modes_as_cm-1_and_gruneisen_parameter": [[54, 5.5], [79, 1.2], [114, 0.8], [129, 1.2], [139, 1.1], [174, 1.64], [208, 0.8], [220, 0.46], [243, 0.88], [253, 1.0], [287, 0.54], [298, 0.11], [319, 0.16], [344, 0.14], [376, -0.12], [394, 0.22], [452, 0.06], [473, 0.12], [516, 0.22], [629, 0.27], [890, 0.0], [936, 0.07], [1037, -0.01], [1050, 0.07]]}, {"at": "q = (1/2, 0, 0)", "modes_as_cm-1_and_gruneisen_parameter": [[84, 1.1], [101, 1.3], [119, 0.6], [139, 2.4], [145, 1.8], [151, 2.2], [240, 0.75], [241, 0.89], [244, 0.94], [266, 0.67], [305, 0.2], [315, 0.14], [328, 0.3], [337, 0.05], [397, -0.06], [406, 0.13], [460, 0.09], [475, 0.23], [499, 0.22], [620, 0.27], [952, 0.03], [969, 0.11], [1024, 0.02], [1044, 0.04]]}, {"at": "q = (1/2, 0, 1/2)", "modes_as_cm-1_and_gruneisen_parameter": [[85, 0.8], [95, 0.9], [119, 0.8], [135, 2.0], [145, 2.7], [163, 1.8], [240, 0.85], [240, 0.79], [246, 0.92], [271, 0.76], [307, 0.28], [317, 0.25], [326, 0.22], [338, 0.08], [405, 0.0], [410, 0.13], [457, 0.04], [460, 0.09], [499, 0.22], [620, 0.27], [951, 0.01], [967, 0.13], [1023, 0.0], [1045, 0.05]]}, {"at": "q = (0, 1/4, 0)", "modes_as_cm-1_and_gruneisen_parameter": [[75, 0.9], [85, 0.8], [112, 2.1], [126, 1.2], [157, 1.2], [186, 1.71], [228, 0.74], [244, 0.32], [259, 0.6], [259, 0.84], [299, 0.22], [334, 0.13], [353, 0.0], [363, 0.27], [375, -0.04], [381, 0.02], [382, 0.12], [449, 0.1], [739, 0.1], [779, 0.05], [779, 0.04], [831, 0.16], [1007, 0.02], [1038, -0.01]]}, {"at": "q = (0, 1/4, 1/2)", "modes_as_cm-1_and_gruneisen_parameter": [[58, 3.8], [98, 1.1], [100, 0.9], [111, 0.8], [166, 1.5], [192, 1.76], [229, 0.33], [234, 0.64], [258, 1.11], [276, 0.66], [297, 0.15], [324, -0.25], [350, 0.01], [361, 0.15], [375, 0.08], [377, 0.07], [393, 0.16], [451, 0.16], [729, -0.1], [757, 0.13], [781, 0.05], [801, 0.11], [1033, 0.06], [1036, 0.0]]}, {"at": "q = (1/4, 1/4, 0)", "modes_as_cm-1_and_gruneisen_parameter": [[92, 1.8], [111, 0.8], [113, 2.0], [154, 1.4], [174, 1.25], [181, 1.54], [202, 0.99], [224, 1.19], [243, 0.59], [255, 0.48], [301, 0.11], [311, -0.05], [340, 0.17], [366, -0.03], [387, 0.29], [396, 0.14], [416, 0.11], [451, 0.12], [652, 0.08], [698, 0.16], [902, 0.03], [941, 0.13], [1017, 0.03], [1038, 0.01]]}, {"at": "q = (1/4, 1/4, −1/2)", "modes_as_cm-1_and_gruneisen_parameter": [[86, 2.5], [109, 1.3], [123, 1.2], [141, 1.3], [176, 1.22], [179, 1.26], [201, 1.4], [223, 0.95], [250, 0.52], [253, 0.72], [302, -0.04], [311, 0.13], [342, 0.24], [375, -0.03], [375, 0.2], [400, 0.17], [413, 0.12], [451, 0.12], [645, 0.08], [698, 0.14], [899, 0.03], [932, 0.11], [1028, 0.01], [1037, 0.05]]}, {"at": "q = (1/2, 1/4, 0)", "modes_as_cm-1_and_gruneisen_parameter": [[115, 1.0], [115, 1.1], [124, 2.6], [127, 2.4], [175, 0.64], [188, 1.41], [206, 1.17], [215, 1.59], [253, 0.66], [276, 0.54], [298, -0.16], [303, -0.01], [329, 0.35], [387, 0.05], [401, 0.23], [402, 0.21], [425, 0.17], [447, 0.15], [619, 0.06], [687, 0.19], [954, 0.06], [964, 0.11], [1024, 0.03], [1038, 0.04]]}, {"at": "q = (1/2, 1/4, −1/2)", "modes_as_cm-1_and_gruneisen_parameter": [[108, 2.2], [115, 1.5], [129, 2.1], [137, 1.4], [183, 0.48], [186, 1.1], [188, 1.92], [207, 1.09], [259, 0.76], [274, 0.42], [304, 0.13], [309, 0.1], [335, 0.48], [388, 0.13], [395, -0.04], [399, 0.21], [425, 0.18], [446, 0.11], [628, 0.13], [679, 0.13], [952, 0.04], [964, 0.13], [1024, 0.02], [1039, 0.05]]}, {"at": "q = (0, 1/2, 0)", "modes_as_cm-1_and_gruneisen_parameter": [[117, 1.2], [117, 1.2], [133, 0.8], [133, 0.8], [169, 2.5], [169, 2.5], [258, 0.36], [258, 0.36], [268, 0.53], [268, 0.53], [329, 0.17], [329, 0.17], [361, 0.0], [361, 0.0], [386, 0.15], [386, 0.15], [430, 0.06], [430, 0.06], [772, 0.07], [772, 0.07], [802, 0.12], [802, 0.12], [1020, 0.01], [1020, 0.01]]}, {"at": "q = (0, 1/2, 1/2)", "modes_as_cm-1_and_gruneisen_parameter": [[113, 0.9], [113, 0.9], [133, 0.5], [133, 0.5], [167, 2.7], [167, 2.7], [263, 0.5], [263, 0.5], [265, 0.6], [265, 0.6], [328, 0.04], [328, 0.04], [361, 0.06], [361, 0.06], [387, 0.12], [387, 0.12], [428, 0.05], [428, 0.05], [772, 0.08], [772, 0.08], [800, 0.1], [800, 0.1], [1022, 0.02], [1022, 0.02]]}, {"at": "q = (1/4, 1/2, 0)", "modes_as_cm-1_and_gruneisen_parameter": [[122, 1.9], [122, 1.9], [135, 1.1], [135, 1.1], [184, 1.24], [184, 1.24], [189, 1.29], [189, 1.29], [242, 0.62], [242, 0.62], [349, 0.01], [349, 0.01], [374, 0.08], [374, 0.08], [398, 0.25], [398, 0.25], [435, 0.11], [435, 0.11], [706, 0.12], [706, 0.12], [915, 0.11], [915, 0.11], [1023, 0.02], [1023, 0.02]]}, {"at": "q = (1/4, 1/2, −1/2)", "modes_as_cm-1_and_gruneisen_parameter": [[123, 1.7], [123, 1.7], [134, 1.8], [134, 1.8], [170, 1.02], [170, 1.02], [194, 0.78], [194, 0.78], [245, 0.84], [245, 0.84], [352, 0.11], [352, 0.11], [379, 0.18], [379, 0.18], [392, 0.13], [392, 0.13], [433, 0.09], [433, 0.09], [705, 0.12], [705, 0.12], [914, 0.1], [914, 0.1], [1024, 0.03], [1024, 0.03]]}, {"at": "q = (1/2, 1/2, 0)", "modes_as_cm-1_and_gruneisen_parameter": [[93, 2.4], [93, 2.4], [122, 0.7], [122, 0.7], [148, 0.6], [148, 0.6], [196, 2.47], [196, 2.47], [251, 0.75], [251, 0.75], [349, -0.11], [349, -0.11], [387, 0.04], [387, 0.04], [399, 0.38], [399, 0.38], [444, 0.16], [444, 0.16], [689, 0.12], [689, 0.12], [956, 0.1], [956, 0.1], [1028, 0.04], [1028, 0.04]]}, {"at": "q = (1/2, 1/2, 1/2)", "modes_as_cm-1_and_gruneisen_parameter": [[87, 2.2], [87, 2.2], [117, 1.6], [117, 1.6], [144, 0.7], [144, 0.7], [201, 1.95], [201, 1.95], [251, 0.79], [251, 0.79], [357, 0.12], [357, 0.12], [388, 0.09], [388, 0.09], [394, 0.22], [394, 0.22], [443, 0.14], [443, 0.14], [688, 0.12], [688, 0.12], [956, 0.1], [956, 0.1], [1028, 0.04], [1028, 0.04]]}]}, "measured": ["Measured on MoO3 (rhombic, Pnma): density 4.7 g/cm³.", "Measured on MoO3 (orthorhombic, Pnma): density 4.692 g/cm³.", "Measured on MoO3 (orthorhombic, Pnma): heat capacity 75 J/(mol K) (298 K).", "Measured on MoO3 (rhombic, Pnma): heat capacity 73.64 J/(mol K) (single crystal, 298.73 K).", "Measured on MoO3 (Pnma): heat capacity 18.77 J/(K·mol of atoms) (298 K).", "Measured on MoO3 (Pnma): volume 12.69 Å³/atom (diffraction)."], "structure": {"cell": {"a": 3.906, "b": 3.677, "c": 7.076, "beta": 103.56}, "sites": [["Mo", "2e", 0.1672, 0.25, 0.2102], ["O", "2e", 0.2275, 0.25, 0.4517], ["O", "2e", 0.5961, 0.25, 0.1778], ["O", "2e", 0.9438, 0.25, 0.8674]], "relaxed_in": "r²SCAN+rVV10", "starting_structure": "a calculated one from the Materials Project"}, "ground_state": {"method": "r²SCAN+rVV10", "program": "dft", "energy_above_hull_meV_per_atom": 24, "magnetic_order": "none"}, "notes_on_the_results": {"notes": ["As a check, a set that samples the zone more coarsely (the 10 distinct wavevectors of a superlattice 10.7 Å across, in supercells of up to 32 atoms) gives a mean coefficient of 16.5 × 10⁻⁶/K and a mean Grüneisen parameter of 0.77, both at 300 K. In one direction the two sets' coefficients differ by up to 1.3 × 10⁻⁶/K.", "By 500 K its length in one direction has changed by over 1.7%, beyond which this first-order theory isn't trusted. At face value, and if the crystal stays solid, its mean coefficients in 10⁻⁶/K are 16.9 at 500 K, 17.1 at 700 K, 17.3 at 1000 K, 17.4 at 1300 K and an average of 17.0 from 300 to 1000 K, none of which is counted as a result.", "The full quasi-harmonic approximation, which lets the crystal soften as it swells, gives 21.4 × 10⁻⁶/K, which differs by over 15%, and so isn't counted as a result. In our test on alkali halides it was 30 to 60% above measurement in PBEsol, and 10 to 25% in r²SCAN, while the first-order value was within 10% in both. Here the full approximation takes each frequency as a straight line in the strain. In our test on seven cubic crystals, a fifth to a third of its rise over the first-order value came from that simplification.", "In the coarser set of wavevectors, the Grüneisen parameters of the groups of modes differ by up to 0.05, and their mean frequencies by up to 1%.", "Modes with a negative Grüneisen parameter cancel under 1% of what the rest adds to the mean coefficient. In the coarser set that share is 0%.", "In so low a symmetry the expansion's principal directions needn't be the cell's axes. That of the lowest coefficient lies at 90° to a, 0° to b and 90° to c, and that of the highest at 89° to a, 90° to b and 14° to c. At the rate that holds at 300 K, β changes by −0.63° for each 1000 K.", "The bulk modulus changes far more steeply with the volume than a crystal's usually does. So only the static one is counted as a result, and the coefficients, which are divided by that at 0 K, are less sure.", "In DFT the crystal has no imaginary mode at the wavevectors that were calculated for these numbers, at the volume that it has at rest. It is stable throughout the zone in the learned potentials PET-OMAD and PET-MAD, on structures that the potentials relaxed and DFT didn't.", "A separate calculation of its harmonic spectrum, by frozen waves, found no imaginary mode at its own wavevectors.", "The remaining notes are on the crystal's structure and ground state.", "The crystal lies 24 meV per atom above another structure of this formula, in space group P2_1/c."]}, "run_times": {"this_property": ["The learned potential PET-OMAD, relaxation, and quasi-harmonic phonons in supercells (8-atom unit cell): 2.8 min on 4 vCPUs (AMD EPYC).", "The learned potential PET-MAD, relaxation, and quasi-harmonic phonons in supercells (8-atom unit cell): 2.4 min on 4 vCPUs (Intel Xeon).", "The learned potential PET-OMat, relaxation (8 atoms): 13 s on 4 vCPUs (AMD EPYC).", "r²SCAN+rVV10 single point, 176 runs (8 atoms): from 6 s (252 k-points) to 39 s (224 k-points) on 4 vCPUs (Intel Xeon), summing to 67 min.", "r²SCAN+rVV10 single point, 1184 runs: from 5 s (16 atoms, 112 k-points) to 72 s (32 atoms, 72 k-points) on 16 vCPUs, summing to 9.0 h.", "Together these used 149 vCPU-hours."]}}